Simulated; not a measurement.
{"film": "amorphous In–Ga oxide (In:Ga = 2:1)", "defect": "one added H", "method": "Plane-wave PAW DFT in VASP 6.6.1, with the potentials In_d, Ga_d_GW, Zn, O and H, at 450 eV, in a periodic amorphous cell of about 72 metal atoms, made self-consistent at the one k-point (¼, ¼, ¼). Each run begins with a rough one in PBEsol, which in a charged cell gives a BRMIX warning, as it starts from neutral atoms. Every run is a single point at a structure that r²SCAN relaxed in our DFT code, in a cell that a learned potential had quenched. A defect's structure is a minimum from a search about one site. It needn't be the lowest there, nor its charge the stable one. The cell has one defect for about 100 O, and a uniform background cancels any charge. Its O are matched to the perfect film's by the least movement, which also names any vacant site, and a distance from the defect is from the nearest of that site and its H. r²SCAN and LAK are meta-GGAs, and HSE06 is a screened hybrid. A quadrupole coupling, as NMR sees it, is C_Q = eQV_zz/h, where V_zz is the largest principal value in size of the electric field gradient at the nucleus, with the atoms at rest and no spin. η is that tensor's asymmetry, from 0 to 1, and near 1 the sign of C_Q means little. Q is 2.85783 for ²H, −25.58 for ¹⁷O, 772 for ¹¹⁵In, 107 for ⁷¹Ga and 122 for ⁶⁷Zn, in mb (Pyykkö, Mol. Phys. 116, 1328, 2018), the last good to 8%. The cores are frozen, so their polarisation is left out. The atoms described are any H, any hydroxyl's O, the nearest metal to any H on metal and, where electrons are trapped, the nearby metal or pair of metals whose spheres gain most s electrons in r²SCAN. Beside an H, those must also match the metals that hold the electrons in our DFT code. If that leaves no O or no metal, the most changed one is added, which is that within 4 Å whose 1s level the defect moves most, up or down. In, Ga and Zn count as bonded to O within 2.65, 2.35 and 2.5 Å, and to H within 2.45, 2.2 and 2.25, and H to O within 1.3.", "film's_making": "The film is modelled by 8 cubic, periodic and stoichiometric cells of 180 atoms, with no surface and no hydrogen of their own. A learned potential cooled each from a melt, at 10 K/ps from 1,900 to 700 K, at no pressure. r²SCAN relaxed the cells to zero pressure, though a cube keeps a shear stress of about 1 GPa, and aged them: it put a vacancy (neutral, and +2) or a proton at each O, or a hydride beside each metal atom, relaxed, undid that and relaxed again, and kept any form that was over 0.04 eV lower with no O–O or metal–metal bond. A wider search can still find lower ones. A sputtered or ALD film isn't made so, and its structure may differ.", "known_errors": "Against PySCF's r²SCAN with all electrons in 11 small molecules, the gradients at In, Ga and Zn were on average 10 to 12% too small with the usual potentials, and 2 to 4% with semicore ones, which free the next s and p shells. With either they were about 4% too small at O, and 3% too large at H. In four cells of amorphous InGaZnO₄, semicore potentials raised In's by 10%, Ga's by 9% and Zn's by 4%. No value here is corrected for that. In five defects' cells with the usual potentials, a cutoff of 600 eV or four k-points moved an element's in r²SCAN by under 1% on average. No larger cell was tried, and no second code has repeated a film.", "lab_check": "Against seven measured couplings of Zn, Ga and O in crystalline oxides and hydroxides, r²SCAN's median miss was 20%, which misses our bar of 15%, LAK's 20% and HSE06's 18%. r²SCAN's were 20 to 26% too small at three Ga, 43% at the one Zn, and up to 17% too large at three O. With semicore potentials, which we tried afterwards, its median miss was 18%. We found none at In or H, or in a film.", "series": "Quadrupole couplings: added H atoms in amorphous In–Ga oxide (In:Ga = 2:1)", "cell": {"name": "cell 6, site 115", "atoms_with_no_defect": "In48 Ga24 O108", "side_Å": 13.28, "film's_density_g/cm³": 6.44}, "charge": "−1", "hydrogen_is": "H on metal", "atoms_within_4_Å_of_the_defect_or_described_below,_by_their_numbers_in_this_cell,_xyz_in_Å": "H 180: 0.00 0.00 0.00; Ga 58: 1.04 0.40 1.12; In 44: -2.06 -0.36 0.92; O 85: -0.94 1.62 1.64; O 146: 2.50 -0.67 0.69; O 142: -0.41 0.86 -2.52; O 145: -1.18 -2.16 1.35; In 25: -1.36 2.27 -1.23; O 90: -2.73 0.74 -0.71; O 75: 1.91 2.05 1.04; O 128: 1.42 -1.91 -1.93; O 99: 1.29 -0.29 2.82; O 115: 0.34 3.27 -0.76; In 46: 2.14 2.43 -1.25; O 89: 2.76 0.60 -2.08; In 29: 1.14 -0.47 -3.33; In 10: 3.25 -1.46 -1.00; Ga 51: 0.52 -3.39 -1.42; O 163: -1.30 -3.19 -1.50; O 74: 1.40 -3.52 0.26; In 40: 0.33 3.57 1.35; Ga 53: -1.84 0.13 -3.42", "about_this_form": ["This form came from a search for H on metal, which usually isn't the lowest at this charge: in r²SCAN a hydroxyl beside a metal–metal bond is often lower.", "The film doesn't go back once this defect is undone, so its changes include a lasting rearrangement."], "nuclei": [{"nucleus": "²H of atom 180", "is": "an H on metal", "neighbours_(and_how_many_O_each_metal_has)": "Ga at 1.58 Å (3 O), In at 2.28 Å (5 O); nearest O at 2.49 and 2.68 Å", "C_Q_MHz": {"r²SCAN": 0.068, "LAK": 0.071, "HSE06": 0.069}, "η": {"r²SCAN": 0.18, "LAK": 0.18, "HSE06": 0.18}}, {"nucleus": "¹⁷O of atom 145", "is": "the most changed O within 4 Å", "neighbours_(and_how_many_O_each_metal_has)": "In at 2.05 Å (5 O), In at 2.09 Å (5 O), In at 2.19 Å (6 O)", "from_the_defect_Å": 2.8, "in_the_perfect_film": "Ga at 1.95 Å (5 O), In at 2.04 Å (5 O), In at 2.13 Å (5 O)", "moved_from_there_Å": 1.3, "in_the_perfect_film_in_r²SCAN": {"C_Q_MHz": 5.9, "η": 0.2}, "C_Q_MHz": {"r²SCAN": -5.25, "LAK": -4.81, "HSE06": -5.55}, "η": {"r²SCAN": 0.89, "LAK": 0.9, "HSE06": 0.9}}, {"nucleus": "⁷¹Ga of atom 58", "is": "the nearest metal to an H on metal", "neighbours": "O at 1.85, 1.87 and 1.87 Å; H at 1.58 Å; nearest metal Ga at 2.88 Å", "from_the_defect_Å": 1.58, "in_the_perfect_film": "O at 1.86, 1.92, 1.94, 1.95 and 2.09 Å; nearest metal Ga at 2.86 Å", "moved_from_there_Å": 0.38, "in_the_perfect_film_in_r²SCAN": {"C_Q_MHz": -10.5, "η": 0.92}, "C_Q_MHz": {"r²SCAN": -22.6, "LAK": -22.5, "HSE06": -23.1}, "η": {"r²SCAN": 0.52, "LAK": 0.53, "HSE06": 0.52}}], "other_atoms_within_4_Å": {"columns": "the atom (and its neighbours), its distance from the defect in Å, C_Q in MHz in the perfect film in r²SCAN, the same here in r²SCAN, LAK and HSE06, and η here in r²SCAN", "rows": ["In 44 (5 O and 1 H, was 5 O) 2.28 209 280 279 293 0.95", "O 85 (In2Ga, was In2Ga2) 2.49 -4.42 4.61 4.35 4.83 0.27", "O 146 (InGa2) 2.68 5.40 4.69 4.30 4.94 0.14", "O 142 (In2Ga) 2.70 5.53 5.70 5.30 5.97 0.37", "In 25 (5 O) 2.92 -175 -212 -211 -224 0.78", "O 90 (In3) 2.92 3.73 4.24 3.97 4.38 0.32", "O 75 (In3Ga) 2.99 -2.67 -2.77 -2.63 -2.89 0.65", "O 128 (In2Ga) 3.06 5.67 5.51 5.01 5.79 0.45", "O 99 (InGa2) 3.11 4.51 4.36 4.03 4.57 0.28", "O 115 (In3) 3.38 2.81 3.76 3.42 3.94 0.60", "In 46 (5 O) 3.47 -177 190 190 201 0.77", "O 89 (In3Ga) 3.51 -2.75 -2.63 -2.52 -2.73 0.91", "In 29 (6 O) 3.55 -210 196 -194 206 0.99", "In 10 (5 O, was 6 O) 3.71 435 483 480 503 0.23", "Ga 51 (4 O) 3.71 21.4 22.0 22.0 22.7 0.10", "O 163 (In2Ga) 3.76 5.29 5.64 5.15 5.93 0.45", "O 74 (In2Ga) 3.79 5.68 5.43 5.09 5.61 0.33", "In 40 (6 O) 3.83 245 187 184 193 0.76", "Ga 53 (4 O) 3.88 -31.9 -32.9 -33.2 -34.4 0.96"]}, "run_times": ["r²SCAN ground state, with core levels and field gradients, in VASP, 2 runs (180 to 181 atoms): 545 to 583 s each on 16 vCPUs (AMD EPYC, Intel Xeon).", "LAK ground state, with core levels and field gradients, in VASP (181 atoms): 824 s on 16 vCPUs (AMD EPYC).", "HSE06 ground state, with core levels and field gradients, in VASP (181 atoms): 3,104 s on 16 vCPUs (AMD EPYC)."]}